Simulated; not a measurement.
{"subject": "Segregation of P in place of Al to the coincidence interface of Al3Sc(111) with Si-terminated 3C-SiC(111)", "series": ["Guests in place of Al at the coincidence interface of Al3Sc(111) with Si-terminated 3C-SiC(111), in which the guest changes", "P in place of Al at the interfaces of Al3Sc (L12), in which the other material or the faces that meet changes"], "method": "Plane-wave PAW r²SCAN, at a cutoff of 390 eV, with no spin–orbit coupling, zero-point energy or entropy. The periodic cell has 200 sites and one guest for every 1.16 nm² of the interface, 11.6 Å from its images. Its size is fixed, and its second interface, whose atoms are held, is 14.0 Å away across the Al3Sc. The learned potential PET-MAD proposed forms at the interface from 54 starts. r²SCAN relaxed 6 of those forms, mostly the likeliest to be lowest. The perfect crystal, in a cell of 108 sites, was searched likewise. Throughout, the perfect crystal included, the guest replaces one Al atom. It may prefer another sort of site, which isn't compared here. A guest beside a vacancy wasn't tried, and a large one may lie lower there. Nor was it tried on the sites of the SiC or inside that, where it may lie lower. Relaxations ran to 0.015 eV/Å, looser than the program's default, on 4 k-points with a Gaussian smearing of 0.25 eV. Each energy is a single point on 20 k-points, at a smearing of 0.15 eV, with a search for lower electronic states, extrapolated to no smearing. In those the program solves a few k-points and interpolates to the rest, which isn't its default, and the search's trials take a coarser mesh. The other cells' meshes are about as dense. The other methods are such single points on r²SCAN's lowest structures, scaled to their own volume of Al3Sc: PBEsol (390 eV, lengths × 0.9961) and RPBE (390 eV, lengths × 1.0128). Neighbours are an element's atoms up to 1.25 times as far as its nearest. A segregation energy is a form's energy less that of the guest's lowest form in the perfect crystal, so a negative one means that the interface binds it. Whether the guest would dissolve or precipitate isn't tested.", "known_errors": "In our tests on 6 cases at interfaces, twice the area moved the lowest segregation energy by 0.04 eV on average (8% of the mean size, and at most 0.11 eV), and the change in the work of separation by 0.07 eV on average (8% of the mean size, and at most 0.18 eV). Harder searches on other potentials found a form over 0.05 eV lower, in the bulk or at the interface, in none of 20 random cases, and on the faces in 4 of 20. None of those tests had a compound wire or SiO2. ", "lab_check": "Too few measurements could be compared to pass or fail our segregation energies at interfaces. Against the only one, a loosely measured enthalpy at Al's interface with Al₂O₃, r²SCAN bound the guest too weakly, by 57% of the measured size.", "clean_interface": {"method": "r²SCAN", "surface_cells_of_wire_and_partner": [4, 13], "angle_between_their_shortest_lattice_vectors_deg": 13.9, "wire_strain_percent": 0, "partner_principal_strains_percent": [4.1, 4.1], "wire_thickness_A": 14.0, "partner_thickness_A": 10.4, "wire_atoms_in_a_full_layer": 16, "wire_atoms_added_at_the_interface": 0, "wires_outer_layers": [{"atoms": 16, "spacing_from_the_partners_first_layer_A": 2.46}], "pairs_across_the_interface": {"Al-C": {"shortest_A": 3.12}, "Al-Si": {"shortest_A": 2.53, "within_2.78_A": {"pairs_per_nm2": 7.8, "mean_A": 2.61}}, "Sc-C": {"shortest_A": 3.06}, "Sc-Si": {"shortest_A": 2.69, "within_3.37_A": {"pairs_per_nm2": 6.1, "mean_A": 2.88}}}, "work_of_separation_J_m2": 2.43, "work_of_parting_one_layer_within_the_wire_J_m2": 2.27, "found_by": "learned potentials' searches over translations and the number of the wire's formula units, with the lowest forms relaxed in r²SCAN. The orientation and termination were chosen, and the interface was kept sharp."}, "in_the_perfect_crystal": [{"form": "in place of Al", "r²SCAN": {"site_without_the_guest": {"neighbours": "4 Sc at a mean 2.89 Å and 8 Al at a mean 2.89 Å", "Voronoi_volume_A3": 17.1}, "guest_to_neighbours_A": {"Sc": [2.77, 2.77, 2.77, 2.77], "Al": [2.94, 2.94, 2.94, 2.94, 2.95, 2.95, 2.95, 2.95]}, "guest_Voronoi_volume_A3": 16.9, "largest_move_of_the_host_A": 0.12, "guest_Bader_charge_e": -1.65, "guest_Hirshfeld_moment_muB": 0.0}, "PBEsol": {"guest_Hirshfeld_moment_muB": 0.0}, "RPBE": {"guest_Hirshfeld_moment_muB": 0.0}}], "at_the_interface": [{"form": "in place of Al, 1.3 Å from the plane", "such_places_per_nm2": 2.59, "r²SCAN": {"site_without_the_guest": {"neighbours": "1 Si at a mean 2.58 Å, 3 Sc at a mean 2.88 Å, 6 Al at a mean 2.90 Å and 3 C at a mean 3.68 Å", "Voronoi_volume_A3": 17.7}, "guest_off_that_site_A": 0.56, "guest_to_neighbours_A": {"Si": [2.29], "Al": [2.48, 2.55], "Sc": [2.74, 2.75]}, "guest_Voronoi_volume_A3": 17.7, "largest_move_of_the_host_A": 0.3, "guest_Bader_charge_e": -2.0, "guest_Hirshfeld_moment_muB": 0.0, "segregation_energy_eV": -1.11}, "PBEsol": {"guest_Hirshfeld_moment_muB": 0.0}, "RPBE": {"guest_Hirshfeld_moment_muB": 0.0}}, {"form": "in place of Al, 1.2 Å from the plane", "such_places_per_nm2": 2.59, "r²SCAN": {"site_without_the_guest": {"neighbours": "1 Si at a mean 2.53 Å, 6 Al at a mean 2.90 Å, 3 Sc at a mean 2.93 Å and 3 C at a mean 3.64 Å", "Voronoi_volume_A3": 17.9}, "guest_off_that_site_A": 0.46, "guest_to_neighbours_A": {"Si": [2.28], "Al": [2.55, 2.66], "Sc": [2.81, 2.86, 2.87]}, "guest_Voronoi_volume_A3": 17.9, "largest_move_of_the_host_A": 0.2, "guest_Bader_charge_e": -1.9, "guest_Hirshfeld_moment_muB": 0.0, "segregation_energy_eV": -1.01}}, {"form": "in place of Al, 1.2 Å from the plane", "such_places_per_nm2": 2.59, "r²SCAN": {"site_without_the_guest": {"neighbours": "3 Si at a mean 3.11 Å, 6 Al at a mean 2.89 Å, 3 Sc at a mean 2.91 Å and 1 C at a mean 3.12 Å", "Voronoi_volume_A3": 17.8}, "guest_off_that_site_A": 0.48, "guest_to_neighbours_A": {"Al": [2.54, 2.57, 2.7, 2.75, 2.94], "Sc": [2.65, 2.76, 2.82], "Si": [3.28, 3.56, 3.58]}, "guest_Voronoi_volume_A3": 17.1, "largest_move_of_the_host_A": 0.25, "guest_Bader_charge_e": -2.02, "guest_Hirshfeld_moment_muB": 0.0, "segregation_energy_eV": -0.75}}, {"form": "in place of Al, 3.7 Å from the plane (the tightest site)", "such_places_per_nm2": 2.59, "r²SCAN": {"site_without_the_guest": {"neighbours": "4 Sc at a mean 2.84 Å and 8 Al at a mean 2.91 Å", "Voronoi_volume_A3": 16.9}, "guest_to_neighbours_A": {"Sc": [2.6, 2.66, 2.76, 2.78], "Al": [2.78, 2.79, 2.87, 2.92, 3.03, 3.05, 3.06, 3.22]}, "guest_Voronoi_volume_A3": 16.4, "largest_move_of_the_host_A": 0.21, "guest_Bader_charge_e": -1.73, "guest_Hirshfeld_moment_muB": 0.0, "segregation_energy_eV": -0.65}}, {"form": "in place of Al, 1.2 Å from the plane (the roomiest site)", "such_places_per_nm2": 2.59, "r²SCAN": {"site_without_the_guest": {"neighbours": "3 Si at a mean 3.13 Å, 3 Sc at a mean 2.90 Å, 6 Al at a mean 2.90 Å and 4 C at a mean 3.80 Å", "Voronoi_volume_A3": 17.9}, "guest_off_that_site_A": 0.52, "guest_to_neighbours_A": {"Al": [2.59, 2.62, 2.68, 2.87, 3.13, 3.14], "Sc": [2.71, 2.71, 2.74], "Si": [3.23, 3.35, 3.69]}, "guest_Voronoi_volume_A3": 17.2, "largest_move_of_the_host_A": 0.37, "guest_Bader_charge_e": -1.92, "guest_Hirshfeld_moment_muB": 0.0, "segregation_energy_eV": -0.56}}, {"form": "in place of Al, 3.6 Å from the plane", "such_places_per_nm2": 2.59, "r²SCAN": {"site_without_the_guest": {"neighbours": "4 Sc at a mean 2.88 Å and 8 Al at a mean 2.90 Å", "Voronoi_volume_A3": 17.1}, "guest_to_neighbours_A": {"Sc": [2.7, 2.71, 2.74, 2.74], "Al": [2.86, 2.87, 2.88, 2.9, 3.0, 3.01, 3.05, 3.1]}, "guest_Voronoi_volume_A3": 16.6, "largest_move_of_the_host_A": 0.25, "guest_Bader_charge_e": -1.66, "guest_Hirshfeld_moment_muB": 0.0, "segregation_energy_eV": -0.29}}], "lowest_form": {"segregation_energy_eV": {"r²SCAN": -1.11, "PBEsol": -0.81, "RPBE": -0.96}, "agreement": "The methods agree on the sign. In r²SCAN, PBEsol and RPBE the interface binds the guest. They span 0.30 eV, or 27% of the largest."}, "cohesion": {"method": "The cell is parted between its two materials by 13 Å of vacuum, with a dipole correction, and relaxed. The change in the work of separation is the guest's energy on the faces less that in its lowest form at the interface (Rice and Wang's measure), so a positive one strengthens it and a negative one embrittles it. This is ideal brittle parting, with no plasticity, and it matters only as far as the guest gathers there. r²SCAN relaxed 4 of the potential's forms on the faces. The two materials stay joined at the cell's second interface.", "lab_check": "This sort missed its lab check, of the sign of a guest's effect on adhesion. With the guest in the lowest form that counted on either face, r²SCAN (in some cases r²SCAN+rVV10) had the right sign in 12 of 13 cases where it lowers a measured adhesion, and in 6 of 11 where it raises one (3 of 11 before we found values on oxides' faces unsound, and stopped counting them). With the guest kept on the wire's face those were 9 of 13 and 9 of 11. Most of the measurements are loose, and a bare face can be far more reactive than a real one.", "doubts": ["Some of these results are doubtful; see the notes after them."], "with_the_guest_on_the_face_of_the_wire": {"form": "in place of Al, 0.2 Å beneath the outermost plane of the face of Al3Sc", "r²SCAN": {"site_without_the_guest": {"neighbours": "6 Al at a mean 2.91 Å and 3 Sc at a mean 2.94 Å"}, "guest_to_neighbours_A": {"Sc": [2.73, 2.73, 2.83], "Al": [2.83, 2.83, 2.85, 2.85, 3.07, 3.07]}, "largest_move_of_the_host_A": 0.18, "guest_Bader_charge_e": -1.64, "guest_Hirshfeld_moment_muB": 0.0, "change_in_work_function_eV": -0.06, "segregation_energy_eV": -1.24}, "PBEsol": {"guest_Hirshfeld_moment_muB": 0.0}, "RPBE": {"guest_Hirshfeld_moment_muB": 0.0}, "change_in_work_of_separation_eV_per_guest": {"r²SCAN": -0.13, "PBEsol": -0.29, "RPBE": -0.12}, "at_this_coverage": {"r²SCAN": {"J_m2": -0.02, "percent_of_the_clean_work": -0.7}}, "agreement": "The methods agree on the sign. In r²SCAN, PBEsol and RPBE it lowers the work of separation of the interface. They span 0.17 eV, or 59% of the largest."}, "with_the_guest_on_the_face_of_the_other_material": {"form": "1.7 Å beyond the outermost plane of the face of SiC, with one Al site left empty on the other face", "r²SCAN": {"site_without_the_guest": {"neighbours": "6 Al at a mean 2.91 Å and 3 Sc at a mean 2.94 Å"}, "guest_to_neighbours_A": {"Si": [2.39, 2.39, 2.39], "C": [3.04, 3.04, 3.05]}, "largest_move_of_the_host_A": 0.21, "guest_Bader_charge_e": -1.01, "guest_Hirshfeld_moment_muB": 0.05, "change_in_work_function_eV": 0.06, "segregation_energy_eV": -0.92}, "PBEsol": {"guest_Hirshfeld_moment_muB": 0.06}, "RPBE": {"guest_Hirshfeld_moment_muB": 0.04}, "change_in_work_of_separation_eV_per_guest": {"r²SCAN": 0.19}, "at_this_coverage": {"r²SCAN": {"J_m2": 0.03, "percent_of_the_clean_work": 1.1}}}, "notes_on_the_results": {"doubts": ["In r²SCAN, PBEsol and RPBE, on the faces, the cell without the guest is magnetic, and the guest can change its moments.", "The clean Al3Sc parts more easily within itself, so this isn't where the joint would break, and its own atoms may also gain by staying on the other face."]}}, "structure": {"about": "The lowest form at the interface, relaxed in r²SCAN, in Å, from the guest outwards. The interface is normal to z.", "cell": [[11.558, 0.0, 0.0], [-5.779, 10.01, 0.0], [-5.779, 3.337, 24.418]], "atoms": "P 0.00 0.00 0.00; Si -0.03 0.17 2.28; Al -1.09 2.21 -0.28; Al -2.53 -0.25 -0.20; Sc -0.80 -2.57 -0.47; Sc 1.86 2.01 -0.24; Al 0.54 1.42 -2.74; Al -0.92 -1.12 -2.81; C 0.40 -1.58 2.89; C 1.29 1.53 2.77; Al 2.13 -2.68 -0.24; Sc 1.97 -1.05 -2.63; C -1.79 0.72 2.88; Al 3.55 -0.26 -0.26; Si -0.96 -2.88 2.20; Si 2.14 -2.13 2.22; Al -2.41 1.41 -2.60; Si -3.13 -0.55 2.23; Si 3.07 0.97 2.20; Si -2.20 2.49 2.20; Si 0.83 3.38 2.19; Al 0.61 -3.55 -2.66; Al 3.44 1.38 -2.58; Sc -3.88 2.38 -0.17; C 3.49 -0.81 2.84; C -2.74 -2.34 2.88; Al 0.64 4.57 -0.25; Al -3.63 -2.90 -0.27; Sc -3.77 -1.16 -2.64; Sc -0.87 3.87 -2.64; C -0.94 3.82 2.84; Si 0.39 -1.58 4.75; Al -2.29 -3.64 -2.67; Al 2.04 3.86 -2.57; Si 1.29 1.53 4.71; Sc -0.91 0.56 -5.02; Si -1.82 0.73 4.75; Al -5.28 -0.25 -0.26; Al -2.28 4.86 -0.27; Al 2.00 0.54 -5.02; Al 0.56 -1.95 -5.05; C 2.57 -3.92 2.85; C 1.72 -0.27 5.34; Al 3.51 -3.57 -2.58; C -1.39 -1.06 5.36; Al 4.91 -1.13 -2.59; C -4.94 -0.03 2.84; C -0.49 2.03 5.32; C -4.03 3.01 2.76; Sc 5.11 -2.83 -0.15; C 2.15 4.63 2.85; Si 5.27 -1.27 2.22; Al 0.56 3.04 -5.02; Al -2.34 -1.97 -5.05; Si 3.49 -0.80 4.73; Si -2.73 -2.34 4.75; Al -5.22 1.39 -2.58; Al -3.75 3.94 -2.59; Si -5.42 1.75 2.20; Si -0.94 3.82 4.73; Al -3.80 0.54 -5.00; Al -2.34 3.06 -5.00; C 0.83 -3.36 5.36; Al 3.45 -1.95 -5.00; C -3.61 1.24 5.33; C 2.62 2.81 5.33; Si 4.31 -4.44 2.20; Si 2.59 -3.89 4.74; Al -0.88 -4.46 -5.03; Al 3.44 3.04 -5.00; Si -4.95 -0.04 4.74; Si -4.04 3.03 4.71; Si 2.17 4.61 4.74; Sc 2.02 -4.45 -4.97; Sc 4.88 0.54 -4.95; Si -4.55 4.82 2.21; C 5.67 -3.11 2.76; Al -6.69 2.20 -0.26; C 3.93 -2.59 5.33; C -2.27 -4.14 5.36; Al -5.16 4.93 -0.28; C -4.52 -1.83 5.33; C -2.72 4.32 5.32; C 0.38 5.12 5.32; Al 0.55 -0.32 -7.38; Si 1.72 -0.27 7.23; Si -1.39 -1.06 7.24; Si -0.49 2.03 7.22; Al -0.90 2.20 -7.37; Al -2.34 -0.29 -7.38; Al 6.39 -3.66 -2.59; C -0.07 0.23 7.83; Al -5.23 3.05 -4.99; Sc 1.98 2.19 -7.41; Sc -0.90 -2.81 -7.41; Si 5.70 -3.11 4.71; Si 0.84 -3.36 7.24; C -7.18 2.28 2.83; Sc -6.61 3.91 -2.64; Al 3.45 -0.32 -7.36; Al 2.00 -2.83 -7.37; Si -3.61 1.26 7.23; Si 2.62 2.80 7.23; Al 6.34 -1.97 -4.99; Al 4.90 -4.47 -5.00; C 2.17 -2.06 7.84; C -0.94 -2.85 7.87; C -3.17 -0.55 7.84; C 3.07 1.00 7.85; C 0.85 3.31 7.81; C -2.28 2.54 7.81; Si 7.49 -3.58 2.21; Sc -3.79 2.21 -7.39; C -6.72 0.48 5.34; Si 3.95 -2.59 7.23; C -5.81 3.55 5.33; Si -4.50 -1.84 7.23; C -6.30 5.34 2.88; Si -2.71 4.34 7.22; Si 0.40 5.11 7.22; Si -7.16 2.28 4.73; Si -7.64 4.10 2.22; Al 4.86 2.19 -7.35; Al 0.53 -5.32 -7.36; Al -7.97 4.70 -0.22; Sc 4.89 -2.82 -7.39; Si -6.28 5.36 4.75; C -4.03 -3.63 7.83; C 5.29 -1.30 7.85; C -5.39 1.77 7.86; Al 6.32 -0.29 -7.36; Al 3.43 -5.31 -7.36; C -1.38 5.63 7.81; Si -0.07 0.25 9.72; Al -0.89 -1.12 -9.71; Al 0.54 1.32 -9.78; Si -6.72 0.49 7.24; Si -5.81 3.57 7.23; Sc 2.02 -1.24 -9.76; Al -2.33 1.39 -9.77; Si 2.21 -2.09 9.73; Si -0.93 -2.84 9.76; Si -3.14 -0.49 9.73; C -4.49 4.87 7.83; Sc 7.78 -4.48 -4.97; Si 3.04 0.99 9.76; Si 0.81 3.30 9.71; Si -2.27 2.60 9.71; Al 3.40 1.30 -9.70; Al 0.55 -3.71 -9.70; C 1.25 1.48 10.30; C -1.86 0.78 10.30; C 0.37 -1.54 10.41; Al 4.92 -1.15 -9.70; C -0.93 3.83 10.23; Al 3.44 -3.71 -9.76; C -2.70 -2.37 10.41; C 3.54 -0.82 10.41; Al 7.77 -2.80 -7.37; Al 6.33 -5.30 -7.37; Si -4.03 -3.64 9.72; Si -5.38 1.82 9.76; Si -1.33 5.61 9.71; C -4.05 3.13 10.30; C -4.91 0.03 10.41; C -7.58 4.08 7.84; Al 6.28 1.39 -9.70; Si -6.23 -1.31 9.76; Al 1.95 -6.15 -9.77; Si -4.46 4.89 9.72; Sc -0.86 0.45 -12.10; Al 6.33 -3.63 -9.77; Al 0.51 -2.21 -12.00; C 5.80 -3.12 10.30; Al 2.00 0.22 -12.12; Si -8.04 5.88 7.24; Al -2.19 -1.90 -12.00; C -3.11 6.16 10.30; Al 0.40 2.89 -12.11; Sc 4.87 -6.16 -9.73; Sc 7.80 -1.07 -9.76; Al -3.82 0.80 -12.09; Al -2.41 3.16 -12.11; Al 3.15 2.85 -12.09; Al 3.67 -2.16 -12.09; Al -1.11 -4.40 -12.00; C -7.20 2.29 10.41; Al 9.20 -5.31 -7.37; Sc 4.85 0.50 -11.99; Si -7.63 4.08 9.73; Sc 1.88 -4.54 -12.10; C -6.23 5.40 10.41; Al -5.52 3.11 -12.12; Al 9.15 -3.65 -9.70; Al 5.00 -4.55 -12.11; Al 7.70 -6.15 -9.77; Al 6.52 -1.83 -12.12; C -9.38 4.56 10.30; Sc 7.75 -4.42 -12.10; Sc 10.55 -6.16 -9.76"}, "run_times": ["relaxations with the learned potential PET-MAD, which propose the guest's sites, 3 runs (108 to 200 atoms): 104 to 347 s each on 16 vCPUs (AMD EPYC, Intel Xeon).", "r²SCAN relaxation, 10 runs (108 to 200 atoms): 45 to 412 s each on 8 vCPUs (AMD EPYC, Intel Xeon).", "r²SCAN single point, with a search for lower electronic states, in the DFT code, 2 runs (108 atoms): 223 to 245 s each on 8 vCPUs (AMD EPYC).", "PBEsol stresses of the perfect crystal, for its lattice, in the DFT code (4 atoms): 5 s on 16 vCPUs (AMD EPYC).", "PBEsol single point, with a search for lower electronic states, in the DFT code, 2 runs (108 atoms): 123 to 221 s each on 8 vCPUs (AMD EPYC, Intel Xeon).", "RPBE stresses of the perfect crystal, for its lattice, in the DFT code (4 atoms): 5 s on 16 vCPUs (AMD EPYC).", "RPBE single point, with a search for lower electronic states, in the DFT code, 2 runs (108 atoms): 108 to 158 s each on 8 vCPUs (AMD EPYC, Intel Xeon).", "r²SCAN single point, with a search for lower electronic states, in the DFT code, 3 runs (200 atoms): 25 to 62 s each on one H200.", "r²SCAN single point, with a search for lower electronic states, in the DFT code, 6 runs (200 atoms): 387 to 1,169 s each on 16 vCPUs (AMD EPYC, Intel Xeon).", "PBEsol single point, with a search for lower electronic states, in the DFT code (200 atoms): 185 s on 16 vCPUs (AMD EPYC).", "PBEsol single point, with a search for lower electronic states, in the DFT code, 2 runs (200 atoms): 20 s each on one H200.", "RPBE single point, with a search for lower electronic states, in the DFT code (200 atoms): 611 s on 16 vCPUs (Intel Xeon).", "RPBE single point, with a search for lower electronic states, in the DFT code, 2 runs (200 atoms): 20 to 24 s each on one H200.", "r²SCAN relaxation, in which at least one calculation stopped for want of memory, 9 runs: 241 to 728 s each on 8 vCPUs (AMD EPYC, Intel Xeon).", "r²SCAN relaxation, 2 runs (200 atoms): 13 to 16 s each on one H200.", "r²SCAN relaxation, 4 runs (200 atoms): 479 to 573 s each on 16 vCPUs (Intel Xeon, Intel Xeon 6975P-C, Intel Xeon Platinum 8488C).", "r²SCAN relaxation, 3 runs (200 atoms): 16 to 28 s each on one H100.", "r²SCAN single point, with a search for lower electronic states, in the DFT code, 4 runs (200 atoms): 28 to 59 s each on one H100.", "PBEsol single point, with a search for lower electronic states, in the DFT code, 2 runs (200 atoms): 25 to 49 s each on one H100.", "RPBE single point, with a search for lower electronic states, in the DFT code, 2 runs (200 atoms): 24 to 71 s each on one H100."]}